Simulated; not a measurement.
{"material": "amorphous Si₃₀Ge₁₂Te₅₈", "nominal_atomic_percent": {"Ge": 12.0, "Si": 30.0, "Te": 58.0}, "how_its_cells_were_made": "A learned potential (a NEP) cooled 6 melts of about 100 atoms (starting temperature 1200 K) at 0.7 K/ps, under 0.3 GPa, and another, PET-MAD, annealed them. VASP, in r²SCAN+rVV10 without spin, then relaxed each glass's atoms and volume at 0 K. The melts were cooled under a load, which was chosen to bring six trial glasses near their measured densities. So fast a quench leaves more disorder than a real glass has, and the composition may really crystallise or unmix.", "cell": "Number 3 of 6. One cell's values scatter about the glass's.", "atoms_in_the_cell": {"Ge": 12, "Si": 30, "Te": 58}, "structure": {"method": "A learned potential's quench, last relaxed in r²SCAN+rVV10 by our DFT code.", "cubic_cell_side_angstrom": 15.007, "positions_angstrom": {"Ge": [[9.98, 11.21, 2.2], [7.07, 13.59, 1.94], [5.92, 7.17, 7.36], [13.52, 13.85, 12.46], [13.05, 7.07, 9.99], [7.64, 4.01, 13.21], [11.43, 13.03, 11.18], [14.46, 1.2, 0.5], [2.07, 7.2, 14.14], [4.11, 5.79, 6.55], [13.53, 7.65, 13.47], [9.15, 14.3, 4.85]], "Si": [[12.92, 1.18, 12.17], [11.46, 0.16, 2.65], [7.26, 9.44, 10.0], [4.63, 2.05, 7.19], [13.92, 6.68, 0.65], [3.89, 10.79, 11.46], [0.21, 4.45, 7.85], [3.17, 0.57, 6.11], [3.81, 2.82, 9.2], [2.98, 11.58, 6.37], [11.46, 7.24, 2.69], [5.47, 9.21, 8.5], [10.51, 1.41, 12.14], [3.24, 13.19, 13.56], [12.21, 6.99, 6.44], [2.47, 13.69, 7.33], [2.41, 1.13, 9.95], [10.95, 10.7, 10.66], [5.82, 6.67, 0.45], [6.19, 0.33, 7.23], [0.02, 2.3, 6.96], [13.74, 14.0, 14.86], [5.22, 7.17, 3.62], [11.81, 1.48, 8.81], [3.45, 14.08, 9.47], [2.22, 13.71, 0.69], [4.7, 1.63, 12.83], [2.66, 12.8, 11.31], [13.68, 1.8, 10.08], [0.36, 0.88, 8.8]], "Te": [[5.64, 3.03, 10.89], [9.96, 2.73, 10.01], [3.82, 10.6, 14.05], [5.56, 8.83, 1.78], [14.54, 10.57, 5.36], [9.12, 10.71, 8.87], [10.94, 6.46, 8.47], [9.37, 8.57, 2.27], [9.32, 14.18, 12.15], [1.1, 5.42, 0.78], [12.05, 9.5, 5.92], [14.4, 4.23, 10.23], [0.08, 12.55, 1.4], [11.33, 14.01, 0.41], [7.19, 5.48, 8.81], [0.68, 7.48, 11.95], [2.48, 11.0, 3.89], [5.7, 2.81, 14.79], [5.41, 11.03, 6.79], [5.53, 14.27, 13.58], [0.23, 12.12, 11.37], [4.0, 12.72, 2.24], [2.65, 5.1, 8.68], [11.68, 13.94, 8.71], [6.41, 11.09, 11.75], [12.48, 2.45, 6.56], [9.02, 0.93, 2.78], [3.43, 8.82, 9.96], [5.98, 14.04, 9.37], [8.16, 6.2, 14.72], [2.17, 1.43, 12.46], [5.58, 3.79, 5.68], [11.69, 13.77, 4.75], [7.96, 12.08, 4.05], [14.75, 6.6, 6.61], [2.04, 1.19, 1.08], [7.64, 7.16, 11.04], [12.54, 10.08, 14.03], [5.23, 14.49, 5.0], [4.47, 6.78, 13.3], [8.67, 0.59, 7.07], [1.54, 9.5, 0.3], [14.99, 13.66, 7.7], [13.19, 1.97, 2.63], [13.87, 2.96, 13.7], [9.8, 2.7, 14.16], [1.33, 10.04, 7.55], [13.77, 8.29, 2.6], [5.12, 5.02, 2.25], [2.97, 7.31, 4.79], [11.09, 5.68, 4.65], [7.22, 7.55, 5.17], [11.76, 6.33, 12.2], [8.03, 11.75, 0.37], [1.26, 1.68, 4.84], [11.77, 5.43, 0.91], [13.06, 9.81, 9.79], [10.11, 9.76, 12.84]]}}, "density": {"method": "The volume that VASP's r²SCAN+rVV10 gave after the learned potential's quench.", "known_error": "It was about 4% under the measured density in 32 chalcogenide glasses and films.", "g_per_cm3": 4.48}, "thermal_conductivity": {"method": "Calculated by the harmonic theory of Allen and Feldman, in r²SCAN+rVV10 without spin, by our plane-wave PAW DFT code. That relaxed the cell's atoms again at its volume, to 0.003 eV/Å, and found its force constants by perturbation theory, at 300 eV and Γ. They were interpolated to 4×4×4 wavevectors, with the long-ranged forces of the Born charges. A mode's diffusivity sums its couplings to the others by the heat flux, and we gave that sum's delta function a Gaussian's standard deviation of 0.36 meV, which is four spacings of the lower half of the modes. The modes have Bose–Einstein statistics, and the structure is frozen at every temperature. Anharmonicity, the long free paths of sound waves, any electrons' heat and a film's interfaces are left out.", "known_error": "It usually reads low, and it failed its check on changes. For about 35 chalcogenide glasses and films at room temperature, it gave a median of about 0.75 of the measured value, and 0.6 to 1.15 for eight in ten. Most bulk selenides read about 0.7, as did Ge₂Sb₂Te₅, the best-measured film, while one laboratory's films and two Te-rich glasses mostly read high. It followed the changes among bulk Ge–Ga–Se glasses, but among like tellurides it did worse than assuming none. Other temperatures are unchecked, and many such glasses soften or crystallise below 600 K.", "at_300_k_w_per_m_k": 0.118, "along_x_y_and_z_at_300_k_w_per_m_k": [0.115, 0.104, 0.133], "by_temperature_w_per_m_k": {"100 K": 0.109, "150 K": 0.113, "200 K": 0.116, "250 K": 0.117, "300 K": 0.118, "400 K": 0.118, "500 K": 0.119, "600 K": 0.119}}, "dielectric_response": {"method": "Perturbation theory in r²SCAN+rVV10 by our DFT code, on one shifted k-point, with the ions' part from the harmonic modes at Γ. One soft mode can dominate that part in a cell.", "known_error": "These weren't checked against measurements, and defect levels in a quenched cell's gap can inflate them. In 99 chalcogenide cells the electronic constant was a median 6% above that of a method in VASP, and the static one 9%. In this cell, the program warned that the k-points may be too few for this response.", "electronic_dielectric_constant": 10.5, "static_dielectric_constant": 13.2, "mean_born_charges_e": {"Ge": 1.47, "Si": 1.28, "Te": -0.96}}, "run_times": ["r²SCAN+rVV10 relaxation, perturbation theory with a field and Allen–Feldman sums in our DFT code (100 atoms): 981 s on 16 vCPUs (AMD EPYC)."]}